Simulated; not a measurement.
{"formula": "SrRuSn4", "space_group": "I4/mcm", "property": "optical response and colour of a metal", "method": {"name": "r²SCAN", "program": "dft", "known_error": "In our tests on 21 metals, its reflectance near 633 nm missed the measured one by 4 percentage points in the median, but by 19 to 28 in copper, TiN and AuAl₂, and in an earlier test by 38 in VN."}, "notes": ["The spectrum is that of independent particles, without local fields or spin–orbit coupling. The free electrons' damping isn't calculated, but taken as 0.1 eV. The transitions between bands are smeared by 0.1 eV, and their lifetimes, which would smooth peaks and dips, are left out.", "A reflectance is a flat surface's at normal incidence, and the colour is that of its mirror reflection in daylight. They and ε are means over polarisations. The film is free-standing and has that mean ε, and the sunlight is AM1.5G. The sphere is far smaller than the wavelength, and a value for a range is a mean over photon energy. The dip is the lowest clear local minimum from 390 to 750 nm, and its place is only rough.", "The lowest plasmon is taken as the first energy at which ε₁ rises through zero with an ε₂ under 2, or under 5 if that zero is sharp. The strongest peak of energy loss can lie far higher. Over 8 eV ε₁ often grazes zero, so the plasmon can be many eV wide, and another zero could have counted. Its energy hasn't been tested against measurement."], "values": {"unscreened_plasma_energy_of_free_electrons_eV": 2.23, "least_unscreened_plasma_energy_over_polarisations_eV": 1.72, "polarisation_of_plasmon_and_onset": "along c", "lowest_plasmon_eV": 13.57, "interband_onset_eV": null, "reflectance_percent": {"450 nm": 43, "550 nm": 36, "633 nm": 39, "650 nm": 40}, "permittivity_at_633_nm": {"ε1": 3.5, "ε2": 12}, "dip_in_reflectance": {"wavelength_nm": 560, "reflectance_percent": 36}, "interband_ε2": {"0.5 eV": 16, "0.75 eV": 26, "1 eV": 24, "1.25 eV": 23, "1.5 eV": 24, "2 eV": 12, "3 eV": 18, "5 eV": 9.8}, "colour_CIELAB": {"L*": 67, "a*": 4, "b*": -7, "C*": 8}, "sunlight_absorbed_by_an_opaque_piece_percent": 52, "daylight_through_a_10_nm_film_percent": 37, "width_of_hyperbolic_range_eV": 0.1, "absorption_of_a_small_sphere_in_water_um2_per_um3": {"400 to 700 nm": 10, "700 to 1350 nm": 6.7}, "mean_interband_ε2_from_800_to_2500_nm": 23}, "structure": {"cell": {"a": 6.771, "c": 14.008}, "sites": [["Sr", "4c", 0, 0, 0], ["Ru", "4a", 0, 0, 0.25], ["Sn", "16l", 0.1584, 0.6584, 0.1652]], "relaxed_in": "r²SCAN", "starting_structure": "a guess, made by putting other elements into another crystal's structure, and relaxing or resizing it with learned potentials"}, "ground_state": {"method": "r²SCAN", "program": "dft", "energy_above_hull_meV_per_atom": 81, "magnetic_order": "none"}, "notes_on_the_results": {"notes": ["The free electrons' plasma energy is 2.23 eV (1.7 across c and 3.0 along c). The plasmon is given for light polarised along c, where the crystal conducts best. That polarisation's ε₁ first rises through zero at 0.72 eV, but with an ε₂ of 21 that is too damped to count as a plasmon. The lowest zero that is sharp, or has little loss, is the plasmon at 13.57 eV.", "Up to 8 eV, the mean ε₂ of the transitions between bands has local peaks of 27 at 0.8 eV and 19 at 3.3 eV. For light polarised along c, the ε₂ of the transitions between bands is already over 1 at 0.3 eV, the lowest energy that is looked at, so no onset is given. A clear window, in which it stays under 1 just above the plasmon, is looked for only where the plasmon lies under 5 eV.", "At 633 nm, by axis, ε is 3.8 + 16i across c and 3.1 + 4.6i along c. Depending on the polarisation, it reflects 47% across c and 22% along c, a contrast of 25 points.", "Between 0.5 and 5 eV, a small sphere of it in water absorbs with its most prominent peak at 1.78 eV, where its cross-section for each volume is 13 μm² per μm³ and ε is 0.59 + 5.8i for the polarisation that absorbs most. By 5 eV that cross-section has risen further, to 55. The sphere's plasmon needs ε₁ near −3.5 and a small ε₂.", "From 0.44 eV to 0.54 eV the crystal is hyperbolic: ε₁ is negative for one polarisation and positive for another, and in both larger in size than ε₂. The loss matters least at 0.52 eV, where ε is 27 + 21i across c and −21 + 17i along c. Its lower end is set by the positive ε₁, and just beyond it ε is 22 + 22i across c. Its upper end is set by the negative ε₁, and just beyond it ε is −16 + 17i along c."]}, "run_times": {"this_property": ["r²SCAN single point with independent-particle optics (12 atoms, 200 k-points, 100-point k-mesh for the optics, 192 bands, k·p interpolation between the k-points): 97 s on 4 vCPUs (AMD EPYC)."]}}